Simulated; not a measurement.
{"formula": "CdCo(AsO4)(OH)", "space_group": "Pnma", "property": "band gap and magnetic moments under pressure", "method": {"name": "r²SCAN+U (U = 2.3 eV on Co), from cells of slightly less and more volume with the shape and atoms relaxed, at 0 K", "program": "dft", "known_error": "In our tests of r²SCAN on nine mostly stiff crystals without moments, the gap's dE/d ln V was on average 1.0 eV from the measured one and its dE/dP 7 meV per GPa, though a soft crystal's error per GPa can be many times that, and those tests say nothing of a magnet's slopes."}, "notes": ["The remaining notes are on the crystal's structure and ground state.", "In our tests on oxides, the gap in r²SCAN with a U missed measured ones by 0.5 eV on average, and was about as often too wide as too narrow.", "r²SCAN+U can choose the wrong magnetic order, or give one to a crystal that really has none."], "values": {"gap_slope_with_pressure_meV_per_GPa": -22.2, "gap_slope_with_log_volume_eV": 2.07, "least_direct_gap_slope_with_log_volume_eV": 2.02, "log_moment_slope_with_log_volume": 0.0, "hydrostatic_bulk_modulus_GPa": 93.2}, "structure": {"cell": {"a": 7.581, "b": 6.078, "c": 8.724}, "sites": [["Cd", "4c", 0.1335, 0.25, 0.3257], ["Co", "4a", 0, 0, 0], ["H", "4c", 0.2634, 0.25, 0.0359], ["As", "4c", 0.1301, 0.25, 0.6729], ["O", "4c", 0.1437, 0.25, 0.0781], ["O", "4c", 0.314, 0.25, 0.5582], ["O", "4c", 0.469, 0.25, 0.9607], ["O", "8d", 0.1217, 0.0163, 0.7797]], "relaxed_in": "r²SCAN+U (U = 2.3 eV on Co)", "starting_structure": "a calculated one from the Materials Project"}, "ground_state": {"method": "r²SCAN+U", "program": "dft", "energy_above_hull_meV_per_atom": 0, "band_gap_eV": 1.74, "magnetic_order": "antiferromagnetic"}, "notes_on_the_results": {"notes": ["With 2% less and more volume (steps of 0.02 in ln V), and the shape and atoms relaxed, in the same magnetic order, the pressure changes by +1.98 and −1.75 GPa, which is a bulk modulus of 93.2 GPa. Each 1% of volume changes a by 0.36%, b by 0.55% and c by 0.10%.", "The r²SCAN+U gap changes by −41 meV when squeezed and by +42 meV when stretched, so dE/d ln V is 2.07 eV and dE/dP is −22.2 meV per GPa.", "The least direct gap changes by −39 meV when squeezed and by +42 meV when stretched, so its dE/d ln V is 2.02 eV and its dE/dP is −21.7 meV per GPa.", "The integral of the spin density's size, which is 0.33 μB per atom, changes by −0.01% when squeezed and by +0.01% when stretched, so d ln m/d ln V is 0.00."]}, "run_times": {"this_property": ["r²SCAN+U relaxation in a fixed cell, 6 runs (36 atoms, 120 k-points, spin-polarised): from 2.3 min (2 steps) to 8.6 min (5 steps) on 16 vCPUs (Intel Xeon), summing to 34 min.", "r²SCAN+U single point with band energies, 3 runs (36 atoms, 120 k-points, bands at 33 k-points, spin-polarised): 46 to 65 s each on 16 vCPUs, summing to 2.7 min.", "Together these used 9.9 vCPU-hours."]}}